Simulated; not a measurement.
{"material": "amorphous SiO₂/largely crystalline HfO₂ with an oxide layer of 50% Ra and 50% Zr, at 10.9×10¹⁴ cations/cm²", "family": "thinner and thicker dipole layers between amorphous silica and largely crystalline hafnia", "design": {"dopant": "Ra", "codopant": "Zr", "share": 50, "cations": 12}, "added_cations_1e14_per_cm2": {"Ra": 5.44, "Zr": 5.44}, "method": "Learned potentials made this structure. NEP89 quenched the two films, and PET-MAD relaxed them, and then, with every mass set to 25 u, melted the middle of the stack at 5000 K, held it at 3200 K for 4.5 ps, cooled it to 1400 K in 9 ps and then to 100 K, and relaxed it. r²SCAN at 500 eV (PAW, Γ point, dipole correction) then relaxed it for up to 12 steps, towards 0.12 eV/Å. Atoms tagged 0 stayed where the potentials put them, and those tagged 2 moved as one body. The undoped stacks' and crystalline oxides' values were calculated beforehand in the DFT code, with the same PAW files. A threshold shift is the vacuum step of a blank, which is the same stack with a layer of HfO₂, less this stack's. The blank's layer has as many cations as this one. What HSE06 adds to the blank is taken from a blank with eight. No cell was tested for whether bonds still join the silica to the hafnia.", "check_against_measurements": "At this dose the method failed its check. With La, Al and Y, mean shifts from the blank were 0.37 V off, where predicting no shift gives 0.29, though the three came out in the measured order. From the stack with no layer, which wasn't the check's zero, they were 0.20 V off. The measured values were interpolated or scaled from other doses, and the other elements and quantities are unchecked at this one. No measured shift was compared for Ra. No measured shift was compared for Zr.", "limits": "There is no silicon channel, gate metal or fixed charge, and the layer was put at the interface by hand. The potentials have no explicit long-range electrostatics. PET-MAD's energies favour large dipoles more than r²SCAN's do, so it probably exaggerates differences between layers. The slab's free faces can set its gap. The melt's height is fixed by an assumed volume for each oxide, which the added thickness mostly repeats.", "note": "This is one small glass. Its step scatters from glass to glass by 0.6 to 1.2 V, depending on the layer, so only the mean of many is a prediction. A state's shares are as the DFT code divides it among the atoms, and another division would give other shares.", "zero_of_the_shifts": "The blank only adds HfO₂ to HfO₂, which should shift nothing, yet its vacuum step lies 0.41 ± 0.05 V from that of the stack with no layer, for an unknown cause. So the zero of these shifts is unsure by about that much, and those from the blank were mostly more negative than the measured ones.", "threshold_shift_of_all_cells_V": {"mean": -0.946, "standard_error": 0.072, "cells": 127, "mean_from_the_stack_with_no_layer": -0.534}, "r2SCAN": {"vacuum_step_hafnia_less_silica_eV": -1.105, "slab_gap_eV": 4.078, "highest_filled_state_shares": {"Si": 0.0, "O": 0.94, "Hf": 0.04, "Ra": 0.02, "Zr": 0.0}, "lowest_empty_state_shares": {"Si": 0.0, "O": 0.4, "Hf": 0.54, "Ra": 0.06, "Zr": 0.0}, "threshold_shift_V": -1.041, "largest_force_left_eV_per_angstrom": 0.139, "dopants": {"Ra": {"effective_coordination_number": 6.91, "oxygen_bond_angstrom": 2.84, "share_of_its_oxygens_on_Si": 0.15, "share_of_its_oxygens_on_Hf": 0.76}, "Zr": {"effective_coordination_number": 4.62, "oxygen_bond_angstrom": 2.038, "share_of_its_oxygens_on_Si": 0.33, "share_of_its_oxygens_on_Hf": 0.43}}, "Si_O_Si_bridges": 44, "oxygens_on_one_Si": 8, "O_O_bonds": 0}, "structure_from_the_learned_potentials": {"cell_angstrom": [10.5, 10.5, 31.0], "elements": "Si O O Si O O Si O O O O O O O O O O O Si Si O Si O O O O Si Si O O Si O O Si Si O Si O Si Si O O O O Si Si O O O O O O O Si Si O O O Si Si Si O O Si O O O Si O O O Si O Hf Hf O Hf O O O Hf O O Hf O O O O O O Hf Hf Hf O O O O Hf O Hf Hf O O Hf Hf O O Hf O Hf Hf O Hf O Hf O Hf O O O O O Hf O O Hf O O O Hf O O O O O O O O O O O Hf O Hf Ra Ra Ra O O O Ra O O Zr Zr Ra Ra O O O O O O Zr O O O Zr O O O Zr O Zr", "tags": "110110010111001001101111011001000100010100000111100100100011011010001010111222122112212221121211222211121221122221121111221122121121211221221112111111111111111111111111111111", "positions_angstrom": [[5.015, 9.671, 10.861], [3.186, 6.701, 9.67], [6.627, 9.704, 5.326], [10.066, 0.977, 11.075], [2.511, 6.558, 11.937], [6.718, 4.893, 7.52], [4.509, 2.993, 8.233], [5.89, 2.908, 9.073], [7.6, 8.615, 7.618], [0.54, 0.789, 12.428], [5.201, 5.887, 11.47], [8.88, 8.486, 9.795], [5.556, 5.339, 5.182], [1.045, 4.351, 5.843], [3.902, 9.605, 9.693], [8.348, 3.036, 8.183], [1.243, 9.675, 5.457], [7.347, 4.738, 10.153], [1.778, 6.406, 10.47], [0.204, 8.68, 6.233], [4.682, 8.421, 11.887], [7.829, 0.302, 13.019], [3.188, 9.25, 16.434], [6.608, 7.132, 9.598], [4.457, 6.346, 7.302], [8.526, 0.729, 11.596], [4.115, 6.906, 12.18], [7.862, 9.688, 6.403], [9.864, 2.401, 6.146], [7.689, 6.638, 11.981], [4.021, 10.445, 8.342], [7.293, 3.114, 5.735], [2.915, 6.08, 5.209], [1.058, 3.268, 9.841], [3.371, 5.82, 8.365], [4.822, 3.277, 6.653], [7.117, 3.914, 8.763], [0.128, 10.322, 10.074], [1.555, 5.878, 6.099], [6.697, 6.074, 10.813], [3.652, 4.265, 8.782], [3.831, 10.454, 5.222], [1.917, 5.953, 7.68], [3.85, 1.557, 8.432], [6.113, 4.17, 6.181], [0.086, 0.604, 14.045], [6.469, 9.604, 10.104], [1.12, 4.911, 10.253], [4.68, 0.57, 11.581], [1.891, 1.73, 6.075], [5.171, 9.845, 7.361], [2.232, 2.49, 10.659], [8.015, 0.734, 6.891], [0.844, 2.901, 6.579], [7.858, 7.574, 13.303], [9.223, 9.119, 5.725], [2.683, 10.059, 7.507], [0.941, 3.118, 8.193], [10.424, 8.83, 9.422], [7.365, 8.513, 9.227], [2.395, 0.167, 6.02], [4.104, 6.673, 13.792], [7.503, 9.172, 13.013], [8.362, 2.306, 6.712], [0.768, 7.638, 10.172], [4.749, 7.971, 5.303], [0.517, 7.113, 5.842], [4.431, 6.442, 5.688], [7.059, 7.028, 14.587], [0.293, 8.938, 7.84], [10.223, 2.472, 10.456], [5.069, 9.499, 5.762], [0.983, 5.208, 19.49], [5.12, 4.509, 19.409], [7.544, 2.297, 18.012], [3.832, 9.187, 23.998], [4.949, 7.439, 24.287], [6.314, 0.436, 25.759], [6.643, 9.048, 20.408], [3.83, 5.692, 23.999], [4.947, 0.438, 24.284], [7.952, 4.043, 21.864], [8.712, 9.939, 16.908], [7.613, 9.181, 25.388], [3.832, 2.19, 23.997], [1.102, 7.422, 21.516], [9.082, 5.685, 23.999], [6.358, 2.182, 23.801], [8.757, 0.432, 25.81], [0.28, 8.45, 17.45], [8.363, 9.455, 21.534], [2.364, 9.186, 25.392], [2.001, 5.708, 21.041], [3.508, 3.939, 25.811], [8.975, 0.642, 14.112], [8.464, 7.379, 21.862], [8.757, 3.93, 25.808], [4.947, 3.94, 24.285], [8.762, 7.433, 25.816], [7.609, 2.181, 25.385], [3.412, 2.487, 21.709], [3.714, 3.045, 19.784], [1.38, 0.885, 17.378], [2.362, 2.188, 25.387], [10.353, 10.3, 18.226], [1.066, 3.938, 25.761], [9.084, 9.181, 23.998], [1.605, 9.424, 21.54], [0.501, 9.761, 14.88], [10.201, 7.433, 24.29], [10.197, 3.933, 24.285], [1.113, 9.176, 23.807], [7.612, 5.682, 25.388], [10.209, 10.36, 22.069], [7.19, 9.182, 18.346], [3.513, 7.44, 25.818], [6.616, 2.384, 21.703], [3.451, 8.891, 20.726], [5.424, 4.325, 14.766], [5.548, 4.904, 17.572], [6.36, 9.179, 23.804], [6.32, 7.433, 25.761], [2.333, 0.295, 15.63], [1.972, 3.919, 21.889], [6.316, 3.936, 25.759], [2.361, 5.688, 25.391], [5.0, 1.138, 21.886], [1.108, 2.182, 23.803], [5.406, 7.187, 22.215], [7.149, 5.908, 21.989], [6.36, 5.683, 23.803], [2.25, 0.919, 21.499], [1.11, 5.682, 23.805], [5.072, 3.869, 22.11], [7.964, 7.528, 17.19], [3.508, 0.439, 25.809], [9.081, 2.18, 23.995], [9.371, 1.683, 18.507], [1.07, 7.432, 25.766], [1.066, 0.438, 25.76], [7.883, 0.909, 21.534], [5.024, 7.792, 20.362], [1.307, 4.703, 13.799], [10.198, 0.432, 24.285], [10.354, 2.315, 20.962], [9.176, 6.308, 19.19], [0.639, 3.427, 16.802], [6.852, 2.695, 16.13], [8.943, 9.354, 19.575], [8.635, 4.545, 14.747], [2.546, 7.056, 17.537], [10.468, 6.347, 15.945], [8.27, 4.243, 17.58], [9.483, 8.29, 15.986], [7.016, 4.883, 16.047], [5.24, 8.959, 14.921], [3.843, 0.421, 18.847], [2.83, 4.852, 16.092], [3.746, 2.882, 13.408], [3.742, 6.033, 19.997], [5.346, 8.292, 18.334], [6.439, 5.941, 20.115], [6.528, 2.952, 19.65], [3.295, 4.805, 14.282], [1.08, 9.846, 19.694], [6.508, 0.53, 18.04], [9.44, 7.558, 13.738], [2.998, 1.437, 12.256], [4.051, 1.443, 15.924], [2.98, 0.09, 13.71], [0.911, 1.772, 14.773], [5.392, 2.306, 14.774], [6.496, 1.009, 13.605], [10.129, 5.629, 14.189]]}, "structure_after_r2SCAN": {"cell_angstrom": [10.5, 10.5, 31.0], "elements": "Si O O Si O O Si O O O O O O O O O O O Si Si O Si O O O O Si Si O O Si O O Si Si O Si O Si Si O O O O Si Si O O O O O O O Si Si O O O Si Si Si O O Si O O O Si O O O Si O Hf Hf O Hf O O O Hf O O Hf O O O O O O Hf Hf Hf O O O O Hf O Hf Hf O O Hf Hf O O Hf O Hf Hf O Hf O Hf O Hf O O O O O Hf O O Hf O O O Hf O O O O O O O O O O O Hf O Hf Ra Ra Ra O O O Ra O O Zr Zr Ra Ra O O O O O O Zr O O O Zr O O O Zr O Zr", "tags": "110110010111001001101111011001000100010100000111100100100011011010001010111222122112212221121211222211121221122221121111221122121121211221221112111111111111111111111111111111", "positions_angstrom": [[5.185, 9.795, 10.828], [3.28, 6.728, 9.652], [6.627, 9.704, 5.326], [10.426, 0.966, 11.034], [2.675, 6.799, 11.977], [6.718, 4.893, 7.52], [4.509, 2.993, 8.233], [5.89, 2.91, 9.058], [7.6, 8.615, 7.618], [1.0, 0.74, 12.273], [5.315, 5.993, 11.501], [8.992, 8.558, 9.793], [5.556, 5.339, 5.182], [1.045, 4.351, 5.843], [3.99, 9.669, 9.728], [8.348, 3.036, 8.183], [1.243, 9.675, 5.457], [7.355, 4.714, 10.151], [1.928, 6.5, 10.536], [0.204, 8.68, 6.233], [4.893, 8.566, 11.862], [8.373, 0.072, 13.009], [3.881, 9.205, 16.213], [6.759, 7.142, 9.618], [4.457, 6.346, 7.302], [8.93, 0.615, 11.586], [4.314, 7.095, 12.249], [7.862, 9.688, 6.403], [9.864, 2.401, 6.146], [7.901, 6.549, 11.944], [4.021, 10.445, 8.342], [7.293, 3.114, 5.735], [2.915, 6.08, 5.209], [1.242, 3.335, 9.849], [3.371, 5.82, 8.365], [4.822, 3.277, 6.653], [7.117, 3.914, 8.763], [0.376, 10.354, 9.949], [1.555, 5.878, 6.099], [6.816, 6.088, 10.838], [3.652, 4.265, 8.782], [3.831, 10.454, 5.222], [1.917, 5.953, 7.68], [3.85, 1.557, 8.432], [6.113, 4.17, 6.181], [0.73, 0.498, 13.895], [6.606, 9.661, 10.032], [1.276, 4.987, 10.308], [5.034, 0.787, 11.391], [1.891, 1.73, 6.075], [5.171, 9.845, 7.361], [2.481, 2.632, 10.622], [8.015, 0.734, 6.891], [0.844, 2.901, 6.579], [8.39, 7.41, 13.23], [9.223, 9.119, 5.725], [2.683, 10.059, 7.507], [0.941, 3.118, 8.193], [10.537, 8.855, 9.43], [7.475, 8.533, 9.236], [2.395, 0.167, 6.02], [4.468, 6.83, 13.833], [7.91, 8.992, 13.021], [8.362, 2.306, 6.712], [0.875, 7.674, 10.183], [4.749, 7.971, 5.303], [0.517, 7.113, 5.842], [4.431, 6.442, 5.688], [7.741, 6.822, 14.593], [0.293, 8.938, 7.84], [10.46, 2.496, 10.497], [5.069, 9.499, 5.762], [2.05, 5.894, 19.775], [6.242, 4.906, 19.304], [8.606, 2.59, 17.889], [5.434, 9.717, 23.881], [6.552, 7.968, 24.17], [7.917, 0.966, 25.643], [7.756, 9.493, 20.399], [5.433, 6.222, 23.882], [6.55, 0.967, 24.168], [9.335, 4.514, 21.57], [9.788, 10.37, 16.892], [9.215, 9.711, 25.271], [5.434, 2.719, 23.88], [2.101, 7.974, 21.896], [10.685, 6.214, 23.882], [7.961, 2.711, 23.684], [10.359, 0.961, 25.693], [1.189, 8.694, 17.472], [9.546, 9.866, 21.475], [3.967, 9.716, 25.275], [3.173, 6.304, 21.251], [5.11, 4.469, 25.694], [9.618, 0.246, 14.046], [9.645, 7.783, 21.625], [10.359, 4.46, 25.692], [6.549, 4.47, 24.168], [10.364, 7.963, 25.699], [9.212, 2.711, 25.269], [4.718, 2.917, 21.728], [4.992, 3.373, 19.788], [2.354, 1.106, 17.134], [3.964, 2.718, 25.27], [11.419, 10.634, 18.188], [2.668, 4.468, 25.644], [10.686, 9.711, 23.881], [2.792, 9.904, 21.483], [1.305, 9.698, 14.701], [11.803, 7.963, 24.173], [11.799, 4.463, 24.169], [2.715, 9.706, 23.691], [9.214, 6.212, 25.271], [11.524, 10.912, 22.011], [8.275, 9.634, 18.368], [5.116, 7.97, 25.701], [7.985, 2.854, 21.525], [4.474, 9.067, 20.67], [6.226, 4.37, 14.618], [6.515, 5.25, 17.413], [7.963, 9.709, 23.687], [7.922, 7.963, 25.644], [3.149, 0.287, 15.453], [3.288, 4.413, 21.822], [7.918, 4.466, 25.642], [3.964, 6.218, 25.274], [6.408, 1.618, 21.901], [2.711, 2.711, 23.686], [6.74, 7.649, 22.116], [8.387, 6.308, 21.75], [7.962, 6.213, 23.686], [3.651, 1.316, 21.44], [2.712, 6.212, 23.688], [6.512, 4.386, 22.003], [8.797, 8.049, 17.052], [5.11, 0.969, 25.693], [10.684, 2.71, 23.878], [10.449, 2.044, 18.43], [2.673, 7.962, 25.649], [2.668, 0.968, 25.644], [9.199, 1.354, 21.308], [6.16, 8.156, 20.269], [2.161, 4.702, 13.816], [11.8, 0.962, 24.169], [11.651, 2.779, 20.821], [10.204, 6.569, 18.895], [1.315, 3.532, 16.418], [7.7, 2.806, 16.001], [10.062, 9.708, 19.538], [9.602, 4.695, 14.547], [3.409, 7.063, 17.564], [11.317, 6.658, 15.809], [9.233, 4.469, 17.286], [10.434, 8.611, 15.973], [7.869, 4.964, 15.784], [6.247, 8.908, 15.412], [4.795, 0.782, 18.719], [3.685, 4.795, 16.157], [4.461, 2.908, 13.455], [4.876, 6.387, 20.01], [6.366, 8.796, 18.307], [7.553, 6.4, 19.904], [7.723, 3.405, 19.505], [4.134, 4.844, 14.341], [2.239, 10.386, 19.632], [7.503, 0.904, 18.042], [10.002, 7.5, 13.398], [3.46, 1.685, 12.233], [4.973, 1.265, 15.781], [3.473, 0.213, 13.464], [1.482, 1.728, 14.575], [6.197, 2.309, 14.69], [7.121, 0.871, 13.613], [11.053, 5.843, 14.053]]}, "run_times": ["melt and quench of 2 cells with the learned potential PET-MAD, 64 runs (174 atoms): 2,303 to 6,166 s each on 4 vCPUs (AMD EPYC, Intel Xeon).", "r²SCAN relaxation, 127 runs (174 atoms): 258 to 2,136 s each on 16 vCPUs (AMD EPYC, Intel Xeon).", "HSE06 single point, 4 runs (174 atoms): 678 to 1,135 s each on 16 vCPUs (AMD EPYC)."]}